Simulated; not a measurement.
{"formula": "Zr6GeP2", "space_group": "P-62m", "property": "relaxed structure and formation energy", "method": {"name": "r²SCAN", "program": "dft", "known_error": "On compounds other than oxides and halides in our tests, it missed measured formation enthalpies by 0.06 eV per atom and volumes by 1.6% on average. Its competing phases and elements may have used any of our builds. Put on one zero, their energies agreed within 0.13 meV per atom in nine of ten, but about one magnetic run in fifty ended in another state."}, "notes": ["A learned potential took the relaxation's first steps, and DFT finished it. No distortion of lower symmetry was looked for, except any that an order of spins or orbitals brings, so the crystal may be unstable against one.", "The hull is built from a list of measured and predicted phases of these elements, in the same method. Most of those were relaxed by a learned potential and then loosely by DFT, which in a few left the potential's cell as it was.", "In our tests the cohesive energies of 22 transition metals missed by 0.4 eV per atom on average, and a compound carries its elements' errors in proportion.", "The states at the Fermi level are averaged over about 0.1 eV.", "A label such as Zr1 counts that element's sites, in the structure's order.", "Our list of phases has no other structure of this formula, so none was compared."], "values": {"formation_energy_eV_per_atom": -1.015, "energy_above_hull_meV_per_atom": 50, "cohesive_energy_eV_per_atom": 5.99, "band_gap_eV": 0.0, "states_at_fermi_level_per_eV_per_atom": 0.26, "unenhanced_sommerfeld_coefficient_mJ_per_K2_per_mol_of_atoms": 0.6, "density_g_per_cm3": 6.54, "volume_Å3_per_atom": 19.25, "magnetic_order": "none", "dimensions_of_bonding": 3, "is_polar": false, "nearest_neighbours_Å": {"Zr–Ge": 2.68, "Zr–P": 2.71}, "neighbours": {"Zr1": "4 P at 2.90 Å, 1 Ge at 2.97 Å and 12 Zr (6 at 3.06 to 3.23 and 6 at 3.77 to 3.84 Å)", "Zr2": "2 Ge at 2.68 Å, 2 P at 2.71 Å and 8 Zr (2 at 3.06, 4 at 3.23 and 2 at 3.24 Å)", "Ge": "9 Zr (6 at 2.68 and 3 at 2.97 Å) [tricapped trigonal prism]", "P": "9 Zr (3 at 2.71 and 6 at 2.90 Å)"}, "shortest_distances_of_other_pairs_Å": {"Ge–Ge": 3.84}, "lowest_mixture_of_other_formulas": [{"formula": "Zr7P4", "space_group": "C2/m", "share_of_atoms": 0.489, "formation_energy_eV_per_atom": -1.286, "structure_is_from": "the Materials Project"}, {"formula": "Zr2Ge", "space_group": "I4/mcm", "share_of_atoms": 0.333, "formation_energy_eV_per_atom": -0.806, "structure_is_by_analogy": true}, {"formula": "Zr3P", "space_group": "P4_2/n", "share_of_atoms": 0.178, "formation_energy_eV_per_atom": -0.944, "structure_is_from": "the Materials Project"}], "energy_above_that_mixture_meV_per_atom": 50}, "structure": {"cell": {"a": 7.217, "c": 3.841}, "sites": [["Zr", "3f", 0.4118, 0, 0], ["Zr", "3g", 0.741, 0, 0.5], ["Ge", "1a", 0, 0, 0], ["P", "2d", "1/3", "2/3", 0.5]], "relaxed_in": "r²SCAN", "before_relaxation": {"source": "a calculated one from the Open Quantum Materials Database", "space_group": "P-62m", "cell": {"a": 7.235, "c": 3.842}, "sites": [["Zr", "3f", 0.412, 0, 0], ["Zr", "3g", 0.7402, 0, 0.5], ["Ge", "1a", 0, 0, 0], ["P", "2d", "1/3", "2/3", 0.5]]}}, "notes_on_the_results": {"notes": ["Through its 4 P, Zr1 shares edges with 8 Zr, and corners with 16 Zr (Zr–P–Zr 70 to 139°). Through its 2 P, Zr2 shares edges with 2 Zr, and corners with 12 Zr (Zr–P–Zr 70 to 139°). That count leaves out Ge.", "The formation energy is relative to ω-Zr (lower in r²SCAN than its usual form), diamond Ge and black P (measured enthalpies usually start from red P or else from white P, which lies higher).", "No lower state came from starting with parallel spins.", "It has no gap, as the valence and conduction bands overlap, by at least 0.67 eV."]}, "run_times": {"relaxation_and_ground_state": ["The learned potential PET-MAD, first guess at the structure, which DFT may not use (9 atoms): 14 s on 4 vCPUs (AMD EPYC).", "r²SCAN single point, 5 runs (9 atoms): from 10 s (225 k-points, light settings) to 18 s (637 k-points) on 4 vCPUs (AMD EPYC), summing to 74 s.", "r²SCAN relaxation (9 atoms, 250 k-points, 5 steps): 25 s on 4 vCPUs (AMD EPYC).", "r²SCAN single point with band energies, 2 runs (9 atoms, 360 k-points): 12 s (bands at 128 k-points) and 16 s (bands at 355 k-points) on 16 vCPUs (AMD EPYC).", "r²SCAN single point with band energies (9 atoms, 360 k-points, bands at 20 k-points): 14 s on 4 vCPUs (AMD EPYC).", "Together these used 16 vCPU-minutes."]}}